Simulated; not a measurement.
{"formula": "TaON", "space_group": "C2/m", "property": "point defect", "of": {"defect": "interstitial N"}, "method": {"name": "r²SCAN supercell at one k-point, searched from several starting structures in PBEsol, corrected for its size, and set against HSE06's band edges", "program": "VASP 6.6.1, with our DFT code for the band edges and the permittivity, and pydefect 0.10.1 for the correction", "known_error": "This sort of defect wasn't checked systematically, but donors' levels deeper than 0.1 eV were 0.4 eV from measured ones on average, and anion vacancies' 0.6 eV; formation energies were 0.5 eV off for Schottky and Frenkel pairs, nearly all in halides, and a like calculation of neutral oxygen vacancies was 0.8 eV off."}, "notes": ["Charges from +3 to −3 were calculated, in a supercell of 72 atoms whose images lie 9.7 Å apart. There, at one mean-value k-point, away from Γ, VASP relaxed 33 defect structures with PBEsol, and then, with r²SCAN, the best at each charge that the defect held. A relaxation stops, often at its first step in the second functional, once it is predicted to gain under 4 meV more in the first or 8 meV in the second, and that gain is counted. One that runs out of steps may have up to 50 meV left. The size correction (after Kumagai and Oba) uses a static permittivity of 31 to 41 by axis.", "Each charge's spin was chosen in PBEsol, at a k-point that splits degenerate levels, so a higher one may be the true one. Only its likeliest places were calculated, so a lower one may have been missed. Only the nearest neighbours are listed, so longer bonds may be left out. In such a compound of Ta, HSE06's gap may be too wide as well as too narrow, and the levels' depths err with it. The edges' error also passes into the formation energies of charged states, and of those with a shallow or localised carrier.", "The remaining notes are on the crystal's structure and ground state.", "A real form can lie above another if it is made at high pressure or temperature. DFT can also misrank two forms, as r²SCAN puts rutile above anatase, and hcp Co above bcc.", "The gap in r²SCAN is typically 20 to 30% too narrow, by our tests."], "caution": "Some of these results are doubtful; see the notes after them.", "values": {"host_band_gap_eV": 3.38, "stable_charges": [3, 1, -1], "further_charges_may_be_stable": true, "transition_levels": [{"charges": "+3/+1", "above_valence_band_eV": 1.55, "below_conduction_band_eV": 1.83}, {"charges": "+1/-1", "above_valence_band_eV": 1.79, "below_conduction_band_eV": 1.58}], "formation_energy_with_fermi_level_at_valence_band_top_eV": {"+3": -1.83, "+2": 0.22, "+1": 1.26, "0": 3.23, "-1": 4.85, "-3": 12.1}, "formation_energy_with_fermi_level_in_mid_gap_eV": 2.95, "growth_for_these_energies": {"favours_the_defect": "most", "chemical_potentials_from_elements_at_0_K_eV": {"N": -1.03}, "in_equilibrium_with": ["N₂ gas at 1000 K and 1 bar"]}, "opposite_growth": {"chemical_potentials_from_elements_at_0_K_eV": {"N": -1.11}, "in_equilibrium_with": ["solid Ta₃O₆N from the Materials Project", "solid TaN from the Materials Project"], "adds_to_formation_energy_eV": 0.08}, "capture_of_a_carrier": {"charge_before": 0, "captures": "electron", "zero_phonon_line_eV": 1.75, "relaxation_energy_eV": 1.2, "mean_phonon_energy_meV": 53, "huang_rhys_factor": 22.8, "classical_barrier_to_nonradiative_capture_eV": 0.06, "emission_peak_if_radiative_eV": null, "emission_width_at_300_K_eV": null}}, "structure": {"cell": {"a": 13.063, "b": 3.857, "c": 6.722, "beta": 107.68}, "sites": [["Ta", "4i", 0.1023, 0, 0.2078], ["Ta", "4i", 0.1885, 0, 0.8049], ["O", "4i", 0.1403, 0, 0.5065], ["O", "4i", 0.3649, 0, 0.7892], ["N", "4i", 0.0543, 0, 0.863], ["N", "4i", 0.2586, 0, 0.1476]], "relaxed_in": "r²SCAN", "starting_structure": "a measured one from the Crystallography Open Database"}, "ground_state": {"method": "r²SCAN", "program": "our DFT code", "energy_above_hull_meV_per_atom": 42, "magnetic_order": "none"}, "notes_on_the_results": {"notes": ["Aligned by the mean electrostatic potential, HSE06's valence-band top lies 0.51 eV below r²SCAN's, and its conduction-band bottom 0.24 eV above r²SCAN's, whose gap is 2.63 eV with the supercell's settings. These values leave out spin–orbit coupling, which hardly changes the ground state's gap. Unless it is said below, a deep level stays put while those edges move, so its depth changes by that edge's shift.", "The level (+3/+1) takes more than one electron at once (negative U), and there the charge +2 lies 0.50 eV higher. The level (+1/−1) takes more than one electron at once (negative U), and there the charge 0 lies 0.17 eV higher.", "At a charge of −1, it has 1 N at 1.48 Å, and one N atom has moved 0.7 Å away from it. At a charge of +1, it has 1 N at 1.25 Å, and one N atom has moved 0.7 Å away from it. At a charge of +3, it has 1 N at 1.12 Å, and one N atom has moved 1.8 Å towards it.", "At a charge of −3 it or the atoms near it can rearrange, but the best such structure that was found misses being stable by 0.49 eV where it comes nearest: it has 2 Ta at 1.82 to 2.05 Å, and one Ta atom has moved 1.0 Å towards it.", "From its element at 0 K, whatever else that would form, it costs 1.03 eV less.", "At a charge of 0 the defect can capture an electron from the conduction-band bottom, which frees 1.75 eV. The atoms then move, by 3.4 amu^½ Å in mass-weighted distance, and give 1.20 eV to phonons, so the emission peaks at 0.55 eV. Of that relaxation, 0.22 eV is the correction for the cell's size, mostly for the ions' polarisation beyond it. The motion and its forces are only those within the cell. By the forces that set off that motion, the phonons' mean energy is 53 meV, and so the Huang–Rhys factor is 23. That makes the band 0.59 eV wide at half its height in the cold, and 0.67 eV at 300 K. The two states' parabolas cross 0.06 eV up, which is the classical barrier to capture without light. Any error in HSE06's gap passes into these energies. This capture is at the level (0/−1), 1.63 eV above the valence-band top and 1.75 eV below the conduction-band bottom. That isn't among the levels above, since the state at a charge of 0 misses being stable by 0.17 eV where it comes nearest. In that state, with one unpaired electron and 73% of the atoms' spin on two N, it has 1 N at 1.36 Å. Stiff modes rule the phonons' mean energy, so the Huang–Rhys factor is a lower bound. By these energies so much of what the capture frees goes to phonons that it would hardly give light, so its peak and width are only for information. In our tests in GaN, this method's emission peaks were 0.15 to 0.9 eV too low.", "The search stops at a charge of +3, though the defect has more electrons to lose. So a level may be missing, and the formation energy too high where the Fermi level is low.", "With the Fermi level at the valence-band top, the formation energy is 10.19 eV at a charge of −2. By these runs that charge is never stable, and in a larger cell the defect may not keep it.", "N₂ and O₂ are taken as no richer than at 1000 K and 1 bar, and all else is at 0 K. With the Fermi level less than 0.61 eV above the valence-band top its energy is below zero, so it would form until it had pushed the Fermi level back.", "The remaining notes are on the crystal's structure and ground state.", "The crystal lies 42 meV per atom above another structure of this formula, a measured one (COD 1525454) in space group P2_1/c."]}, "run_times": {"this_property": ["Our DFT code, r²SCAN single point (12 atoms, 72 k-points): 8 s on 4 vCPUs (AMD EPYC).", "Our DFT code, HSE06 single point with band energies (12 atoms, 72 k-points, bands at 7 k-points): 78 s on 16 vCPUs (AMD EPYC).", "Our DFT code, r²SCAN single point with band energies (12 atoms, 135 k-points, bands at 4 k-points): 10 s on 4 vCPUs (AMD EPYC).", "Our DFT code, r²SCAN DFPT Γ-point phonons, permittivity and Born charges with their ground state (12 atoms, 96 k-points, further k-points of its own for the field's response): 35 s on 16 vCPUs (AMD EPYC).", "pydefect, finite-size charge corrections, 39 runs: 2 to 4 s each on 4 vCPUs, summing to 1.8 min.", "Its runs, timed or not, include those on the perfect crystal, and any on an element, but not those behind its hull of competing phases."]}}